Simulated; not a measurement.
{"formula": "Ca2LaNbO6", "space_group": "R3", "property": "point defect", "of": {"defect": "Ca on La's site"}, "method": {"name": "r²SCAN supercell at one k-point, searched from several starting structures in PBEsol, relaxed in VASP, given its energies by single points in our DFT code, corrected for its size, and set against HSE06's band edges", "program": "VASP 6.6.1 for the supercells' structures, with our DFT code for their energies, our DFT code for the band edges and the permittivity, and pydefect 0.10.1 for the correction", "known_error": "This sort of defect wasn't checked systematically, but donors' levels deeper than 0.1 eV were 0.4 eV from measured ones on average, and anion vacancies' 0.6 eV, and localised holes were up to 0.8 eV too deep; formation energies were 0.5 eV off for Schottky and Frenkel pairs, nearly all in halides, and a like calculation of neutral oxygen vacancies was 0.8 eV off. All those tests but the oxygen vacancies' had VASP's energies for the supercells, and not our DFT code's. The cells weren't relaxed again in our DFT code, which would usually change the energies only slightly. A capture's relaxation and emission peak are more sensitive to that."}, "notes": ["Charges from +1 to −1 were calculated, in a supercell of 60 atoms whose images lie 10.1 Å apart. There, at one mean-value k-point, away from Γ, VASP relaxed nine defect structures with PBEsol, and then, with r²SCAN, the best at each charge that the defect held. A relaxation stops, often at its first step in the second functional, once it is predicted to gain under 4 meV more in the first or 8 meV in the second, and that gain is counted. One that runs out of steps may have up to 50 meV left. The size correction (after Kumagai and Oba) uses a static permittivity of 21.", "The remaining notes are on the crystal's structure and ground state.", "The crystal lies 60 meV per atom above another structure of this formula, one built by analogy with a form of Ca₂NdNbO₆, in space group Pc.", "In a wide-gap oxide of Ti, V, Nb, Ta, Mo or W, the gap in r²SCAN is typically 0 to 15% below the measured edge of absorption, by our tests."], "caution": "Some of these results are doubtful; see the notes after them.", "structure": {"cell": {"a": 5.771, "c": 14.967}, "sites": [["Ca", "3a", 0, 0, 0], ["Ca", "3a", 0, 0, 0.4956], ["La", "3a", 0, 0, 0.2241], ["Nb", "3a", 0, 0, 0.71], ["O", "9b", 0.0163, 0.3926, 0.4383], ["O", "9b", 0.066, 0.6712, 0.2839]], "relaxed_in": "r²SCAN", "starting_structure": "a calculated one from the Alexandria database"}, "values": {"host_band_gap_eV": 5.32, "stable_charges": [1, 0, -1], "transition_levels": [{"charges": "+1/0", "above_valence_band_eV": null, "below_conduction_band_eV": null}, {"charges": "0/-1", "above_valence_band_eV": 1.01, "below_conduction_band_eV": 4.31, "kind": "hole localised at the defect"}], "formation_energy_with_fermi_level_at_valence_band_top_eV": {"+1": null, "0": 0.94, "-1": 1.95}, "formation_energy_with_fermi_level_in_mid_gap_eV": -0.72, "growth_for_these_energies": {"favours_the_defect": "most", "chemical_potentials_from_elements_at_0_K_eV": {"Ca": -5.34, "La": -7.65}, "in_equilibrium_with": ["the phases into which the crystal would decompose, in its place", "O₂ gas at 1000 K and 1 bar", "solid CaO from the Materials Project", "solid Ca₄Nb₂O₉ from the Materials Project", "solid La₃NbO₇ from the Materials Project"]}, "opposite_growth": {"chemical_potentials_from_elements_at_0_K_eV": {"Ca": -2.02, "La": -2.67}, "in_equilibrium_with": ["the phases into which the crystal would decompose, in its place", "solid CaO from the Materials Project", "solid Ca₄Nb₂O₉ from the Materials Project", "solid La₃NbO₇ from the Materials Project", "solid CaNb₂O₄ from the Materials Project"], "adds_to_formation_energy_eV": 1.66}, "unpaired_electrons": {"+1": null, "0": 1, "-1": 0}, "capture_of_a_carrier": {"charge_before": 0, "captures": "electron", "zero_phonon_line_eV": 4.32, "relaxation_energy_eV": 1.18, "mean_phonon_energy_meV": 51, "huang_rhys_factor": 23.1, "classical_barrier_to_nonradiative_capture_eV": 2.08, "emission_peak_if_radiative_eV": 3.13, "emission_width_at_300_K_eV": 0.67}}, "ground_state": {"method": "r²SCAN", "program": "our DFT code", "energy_above_hull_meV_per_atom": 60, "magnetic_order": "none"}, "notes_on_the_results": {"notes": ["Aligned by the mean electrostatic potential, HSE06's valence-band top lies 0.71 eV below r²SCAN's, and its conduction-band bottom 0.42 eV above r²SCAN's, whose gap is 4.20 eV with the supercell's settings. Unless it is said below, a deep level stays put while those edges move, so its depth changes by that edge's shift.", "The formation energies and levels are from single points in our DFT code with r²SCAN, at the same k-point, on the structures that VASP relaxed: the perfect cell's and the defect's at charges of +1, 0 and −1, and also as the trapped hole distorts it. The elements' energies are our DFT code's too, as the chemical potentials are. The structures, the spins, the orbitals that decide which states count and the relaxation that follows a capture are VASP's. So are r²SCAN's own gap and band edges above, and the energy by which the perfect crystal traps a carrier, which therefore compares only roughly with the energies here.", "At the level (0/−1) the hole is localised on a single O (one with 3 Ca and 1 Nb neighbours). Its energy is taken from the orbital that it empties, in the distorted cell with that orbital filled, since r²SCAN would spread it out, and moves with the valence-band top from r²SCAN to HSE06.", "At a charge of −1, it has 6 O at 2.27 to 2.54 Å, where La had 6 O at 2.30 to 2.58 Å. At a charge of +1, it has 6 O at 2.27 to 2.50 Å, where La had 6 O at 2.30 to 2.58 Å, and one O atom has moved 0.8 Å off its site, and two O have formed a bond of 1.51 Å. At a charge of 0 the defect has the localised hole. 78% of its orbital is on one O, with 6% on another O nearby. The first O's bond to Nb, of 2.04 Å, lengthens by 0.22 Å, and its 3 bonds to Ca, of 2.27 to 2.35 Å, lengthen by 0.08 Å.", "These energies put the crystal 56 meV per atom above its competing phases of other formulas, so it is taken as level with them, which narrows the chemical potentials' range or fixes them.", "At a charge of 0 the defect can capture an electron from the conduction-band bottom, which frees 4.32 eV. The atoms then move, by 2.6 amu^½ Å in mass-weighted distance, and give 1.18 eV to phonons, so the emission peaks at 3.13 eV. Of that relaxation, 0.39 eV is the correction for the cell's size, mostly for the ions' polarisation beyond it. The motion and its forces are only those within the cell. By the forces that set off that motion, the phonons' mean energy is 51 meV, and so the Huang–Rhys factor is 23. That makes the band 0.58 eV wide at half its height in the cold, and 0.67 eV at 300 K. The two states' parabolas cross 2.1 eV up, which is the classical barrier to capture without light. Any error in HSE06's gap passes into these energies. Stiff modes rule the phonons' mean energy, so the Huang–Rhys factor is a lower bound. The electron is taken from its band's edge, though by this method it first traps itself in this crystal, by 0.79 eV, which would lower the zero-phonon line by as much. In our tests in GaN, this method's emission peaks were 0.15 to 0.9 eV too low.", "By this method a hole also traps itself in the perfect crystal, by 0.74 eV, so no more than the rest of its depth binds it to the defect.", "O₂ is taken as no richer than at 1000 K and 1 bar, and all else is at 0 K. With the Fermi level less than 3.38 eV below the conduction-band bottom its energy is below zero, so it would form until it had pushed the Fermi level back. No growth is in equilibrium with so unstable a crystal. Its own atoms' chemical potentials are on average 0.06 eV higher than those that are used, and one element's may be many times that, which would shift the formation energies, but not the levels.", "By this method, the last hole at a charge of +1 is bound hardly more deeply, if at all, than one that traps itself in the perfect crystal, which gains 0.74 eV with its self-interaction avoided. So it may belong or pass to the host, and that charge may not be stable. The charge 0 is stable by only 0.07 eV, which is within this method's error, so it may not be stable at all. This Ca has no valence electron left to give once the defect's charge is −1, so at +1 the further holes are on the host's atoms. Only the nearest neighbours are listed, so longer bonds may be left out. In such a compound of Nb, HSE06's gap may be too wide as well as too narrow, and the levels' depths err with it. The edges' error also passes into the formation energies of charged states, and of those with a shallow or localised carrier.", "With two or more holes, this defect may have a lower structure than the search found, since two O atoms can then bond, and not every pair was tried. So the values that this is likeliest to change aren't given, and the others are for the structures that were found."]}, "run_times": {"this_property": ["Our DFT code, r²SCAN single point (10 atoms, 4×4×4 k-mesh): 8 s on 4 vCPUs (AMD EPYC).", "Our DFT code, HSE06 single point with band energies (10 atoms, 50 k-points, bands at 6 k-points): 46 s on 16 vCPUs (AMD EPYC).", "Our DFT code, r²SCAN single point with band energies (10 atoms, 5×5×5 k-mesh, bands at 4 k-points): 9 s on 4 vCPUs (AMD EPYC).", "Our DFT code, r²SCAN DFPT Γ-point phonons, permittivity and Born charges with their ground state (10 atoms, 4×4×4 k-mesh, further k-points of its own for the field's response): 19 s on 16 vCPUs (AMD EPYC).", "pydefect, finite-size charge corrections, 13 runs: 2 to 3 s each on 4 vCPUs, summing to 27 s.", "Our DFT code, r²SCAN single point, 5 runs (60 atoms, 1 k-point): from 20 s to 85 s (spin-polarised) on 4 vCPUs (Intel Xeon), summing to 3.5 min.", "Our DFT code, r²SCAN single point with band energies (10 atoms, 5×5×5 k-mesh, bands at 16 k-points): 29 s on 4 vCPUs (Intel Xeon).", "Its runs, timed or not, include those on the perfect crystal, and any on an element, but not those behind its hull of competing phases."]}}